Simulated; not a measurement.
{"formula": "CuPtO4", "space_group": "I4_1md", "property": "relaxed structure and formation energy", "method": {"name": "r²SCAN", "program": "our DFT code", "known_error": "On oxides and halides in our tests, it missed measured formation enthalpies by 0.07 eV per atom and volumes by 1% on average. Its competing phases and elements may have used any of our builds. Put on one zero, their energies agreed within 0.13 meV per atom in nine of ten, but about one magnetic run in fifty ended in another state."}, "notes": ["A learned potential took the relaxation's first steps, and DFT finished it. No distortion of lower symmetry was looked for, except any that an order of spins or orbitals brings, so the crystal may be unstable against one.", "The values with spin–orbit coupling rest on a further run, with no atom moved and the spins started along c. All the others leave it out. In our tests on six compounds, our DFT code and VASP differed by 0.01 eV per atom on average in the coupling's effect on the formation energy.", "The hull is built from a list of measured and predicted phases of these elements, in the same method. Most of those were relaxed by a learned potential and then loosely by DFT, which in a few left the potential's cell as it was.", "In our tests the cohesive energies of 22 transition metals missed by 0.4 eV per atom on average, and a compound carries its elements' errors in proportion.", "The states at the Fermi level are averaged over about 0.1 eV.", "A label such as O1 counts that element's sites, in the structure's order.", "The formation energy is relative to fcc Cu, fcc Pt and O₂ molecules.", "Our list of phases has no other structure of this formula, so none was compared.", "Without a U, r²SCAN can turn an insulating oxide or halide with moments into a metal.", "The magnetic orders were compared without spin–orbit coupling, which is strong on Pt, and can change which is lowest.", "r²SCAN can give a metal moments that are too large, or that the real one lacks, and can choose the wrong order."], "values": {"formation_energy_eV_per_atom": -0.515, "energy_above_hull_meV_per_atom": 61, "cohesive_energy_eV_per_atom": 4.0, "band_gap_eV": 0.0, "states_at_fermi_level_per_eV_per_atom": 0.18, "unenhanced_sommerfeld_coefficient_mJ_per_K2_per_mol_of_atoms": 0.43, "density_g_per_cm3": 8.71, "volume_Å3_per_atom": 10.25, "magnetic_order": "ferrimagnetic", "kind_of_order_is_decided_in_this_method": true, "net_moment_μB_per_formula_unit": 1.0, "formation_energy_with_spin_orbit_eV_per_atom": -0.534, "band_gap_with_spin_orbit_eV": 0.0, "states_at_fermi_level_with_spin_orbit_per_eV_per_atom": 0.23, "dimensions_of_bonding": 3, "is_polar": true, "nearest_neighbours_Å": {"Cu–O": 1.92, "Pt–O": 1.94}, "neighbours": {"Cu": "6 O (2 at 1.92, 2 at 1.93 and 2 at 2.01 Å) [CuO₆ octahedron, angles 75 to 103°]", "Pt": "6 O (2 at 1.94, 2 at 1.96 and 2 at 1.99 Å) [PtO₆ octahedron, angles 76 to 103°]", "O1": "2 Pt at 1.94 and 1.99 Å and 1 Cu at 2.01 Å", "O2": "2 Cu at 1.92 and 1.93 Å and 1 Pt at 1.96 Å"}, "shortest_distances_of_other_pairs_Å": {"Cu–Pt": 3.0, "Cu–Cu": 3.51, "Pt–Pt": 3.51}, "lowest_mixture_of_other_formulas": [{"formula": "PtO2", "space_group": "Pnnm", "share_of_atoms": 0.5, "formation_energy_eV_per_atom": -0.625, "structure_is_from": "the Materials Project"}, {"formula": "Cu3O4", "space_group": "P2_1/c", "share_of_atoms": 0.389, "formation_energy_eV_per_atom": -0.668, "structure_is_by_analogy": true}, {"formula": "O2", "space_group": "C2/m", "share_of_atoms": 0.111, "formation_energy_eV_per_atom": -0.028, "structure_is_from": "the Materials Project"}], "energy_above_that_mixture_meV_per_atom": 61}, "structure": {"cell": {"a": 6.315, "c": 6.17}, "sites": [["Cu", "4a", 0, 0, 0], ["Pt", "4a", 0, 0, 0.4862], ["O", "8b", 0, 0.1933, 0.7411], ["O", "8b", 0, 0.1949, 0.239]], "relaxed_in": "r²SCAN", "before_relaxation": {"source": "a calculated one from the Alexandria database", "space_group": "I4_1md", "cell": {"a": 6.375, "c": 6.314}, "sites": [["Cu", "4a", 0, 0, 0], ["Pt", "4a", 0, 0, 0.486], ["O", "8b", 0, 0.1922, 0.7393], ["O", "8b", 0, 0.1953, 0.2397]]}}, "notes_on_the_results": {"notes": ["Through its 6 O, Cu shares edges with 2 Pt, and corners with 4 Cu (Cu–O–Cu 132°) and 4 Pt. Through its 6 O, Pt shares edges with 2 Cu, and corners with 4 Cu and 4 Pt (Pt–O–Pt 127°).", "It has no gap, as the valence and conduction bands overlap, by at least 0.54 eV.", "With spin–orbit coupling it has no gap, as the valence and conduction bands, of both spins together, overlap by at least 0.37 eV. Without it there is none, as they overlap by at least 0.54 eV. The two overlaps come from different k-points, so a change in them needn't all be the coupling's."]}, "run_times": {"relaxation_and_ground_state": ["The learned potential PET-MAD, first guess at the structure, which DFT may not use (12 atoms): 10 s on 4 vCPUs (AMD EPYC).", "Our DFT code, r²SCAN single point, 9 runs (12 atoms): from 10 s to 22 s (both of those: 192 k-points, spin-polarised, light settings) on 4 vCPUs, summing to 2.0 min.", "Our DFT code, r²SCAN single point, 8 runs (spin-polarised): from 9 s to 30 s (both of those: 24 atoms, 108 k-points, light settings) on 16 vCPUs (AMD EPYC), summing to 2.3 min.", "Our DFT code, r²SCAN relaxation, 4 runs (12 atoms, spin-polarised): from 9 s (7×7×7 k-mesh, 5 steps) to 24 s (9×9×9 k-mesh, 5 steps) on 16 vCPUs (AMD EPYC), summing to 74 s.", "Our DFT code, r²SCAN single point with band energies, 7 runs (12 atoms, 9×9×9 k-mesh, spin-polarised): from 17 s (bands at 15 k-points) to 53 s (bands at 456 k-points) on 16 vCPUs (AMD EPYC), summing to 4.0 min.", "Our DFT code, r²SCAN single point with density of states (12 atoms, 192 k-points, 1,536-point k-mesh for the density of states, spin-polarised): 24 s on 16 vCPUs (AMD EPYC).", "Our DFT code, r²SCAN+SOC single point with density of states (12 atoms, 192 k-points, 1,536-point k-mesh for the density of states): 58 s on 16 vCPUs (AMD EPYC).", "Our DFT code, r²SCAN+SOC single point with band energies (12 atoms, 192 k-points, bands at 19 k-points): 22 s on 16 vCPUs (AMD EPYC).", "Together these used 2.6 vCPU-hours."]}}